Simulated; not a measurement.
{"formula": "NdRhGe", "space_group": "Pnma", "property": "orbital make-up of the electronic states", "method": {"name": "r²SCAN, with Löwdin's projections of the states", "program": "our DFT code", "known_error": "In our tests on 61 crystals, our DFT code and VASP agreed within 0.05 eV on a centre and 1 point on a share nine times in ten, but another choice of orbitals often changes a share by 10 to 60% of itself, and typically moves a centre by 0.1 eV, or by 0.3 for an early metal's d and 0.7 for a metal's p."}, "notes": ["Our DFT code projects the states on free atoms' orbitals, made orthogonal by Löwdin's method, and our own script averages over energy, so counts and shares are approximate.", "A shell's centre is the mean energy of the middle 80% of its filled states, over all its element's atoms, and its marks are the means around their 10% and 90% points. Its count includes its share of the bonds, so a formally empty shell has one too.", "Energies are from the Fermi level, and states are counted down to −12 eV, or −17 for Nd 5d, Ge 4s and Ge 4p. A shell may have gaps between its marks, so its centre is a mean and needn't be a level. Weight in a distant band can pull a mark far out, and the centre too.", "Densities of states are of both spins, and are converged to about 5%, except beside narrow peaks and in dips. Those at the Fermi level are averaged over about 0.1 eV, so beside a steep edge they take in its tail.", "The rest of the states lies in shells that aren't named, such as most elements' outer s, or in no orbital, as between the atoms. Most metals' empty p shells aren't projected on, so their neighbours' counts and shares take in part of that weight.", "The d shell of Nd is wide enough to take in part of the neighbours' states, so its weight in the filled states and at the Fermi level can be too high.", "The remaining notes are on the crystal's structure and ground state.", "Nd is calculated as trivalent, with its 4f electrons held in the core, so their moment and levels are left out. Its PAW file is pslibrary's, regenerated with an added f projector that was set by agreement with VASP."], "caution": "The crystal's structure or ground state is in some doubt; see the notes after the results.", "values": {"filled_shells": {"Nd 5d": {"electrons_per_atom": 2.2, "centre_eV": -2.42, "lower_mark_eV": -6.8, "upper_mark_eV": -0.4}, "Rh 4d": {"electrons_per_atom": 8.3, "centre_eV": -2.66, "lower_mark_eV": -4.2, "upper_mark_eV": -1.2}, "Ge 4s": {"electrons_per_atom": 1.3, "centre_eV": -9.08, "lower_mark_eV": -9.5, "upper_mark_eV": -5.8}, "Ge 4p": {"electrons_per_atom": 2.8, "centre_eV": -3.04, "lower_mark_eV": -4.6, "upper_mark_eV": -0.7}}, "states_at_the_fermi_level_per_eV_per_atom": 0.57, "mean_states_per_eV_per_atom_in_ranges_from_the_fermi_level": {"−1.5 to 0 eV": 0.61, "−0.3 to 0 eV": 0.5, "0 to 0.3 eV": 0.55, "0 to 1.5 eV": 0.54}, "shares_at_the_fermi_level_percent": {"Nd 5d": 38, "Rh 4d": 31, "Ge 4p": 22, "Ge 4s": 2, "the rest": 6}, "states_at_the_fermi_level_per_eV_per_atom_of_its_element": {"Nd 5d": 0.66, "Rh 4d": 0.54, "Ge 4s": 0.032, "Ge 4p": 0.39}}, "structure": {"cell": {"a": 7.293, "b": 4.472, "c": 7.312}, "sites": [["Nd", "4c", 0.0155, 0.25, 0.1846], ["Rh", "4c", 0.3548, 0.25, 0.9294], ["Ge", "4c", 0.1987, 0.25, 0.6063]], "relaxed_in": "r²SCAN", "starting_structure": "a calculated one from the Materials Project"}, "ground_state": {"method": "r²SCAN", "program": "our DFT code", "energy_above_hull_meV_per_atom": 7, "magnetic_order_without_4f_moments": "none"}, "notes_on_the_results": {"notes": ["Within 1.5 eV of the Fermi level the density of states, per eV and atom and averaged over about 0.1 eV, is highest (0.82) at the lower end of that range. Within 1.5 eV of the Fermi level it is lowest (0.37) at +1.05 eV.", "The remaining notes are on the crystal's structure and ground state.", "Learned potentials relaxed some other structures of this formula and put them higher, and DFT didn't calculate them, so one may still be lower."]}, "run_times": {"this_property": ["Our DFT code, r²SCAN single point with density of states (12 atoms, 200 k-points, 1,215-point k-mesh for the density of states): 37 s on 16 vCPUs (AMD EPYC)."]}}